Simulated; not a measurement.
{"formula": "SrYCuTe2Se", "space_group": "Cmcm", "property": "band gap under pressure", "method": {"name": "r²SCAN+rVV10, from cells of slightly less and more volume with the shape and atoms relaxed, at 0 K", "program": "dft", "known_error": "In our tests of r²SCAN on nine mostly stiff crystals without moments, the gap's dE/d ln V was on average 1.0 eV from the measured one and its dE/dP 7 meV per GPa, though a soft crystal's error per GPa can be many times that."}, "notes": ["The slopes leave out spin–orbit coupling, which can change them.", "The remaining notes are on the crystal's structure and ground state.", "r²SCAN+rVV10 puts Cu's and Ag's filled d levels too high, so such a compound's gap is typically 0.6 to 1.1 eV too narrow, and can close.", "With spin–orbit coupling a gap in r²SCAN+rVV10 is usually too narrow, so it needn't be nearer the real one than the gap without."], "values": {"gap_slope_with_pressure_meV_per_GPa": -49.9, "gap_slope_with_log_volume_eV": 2.51, "least_direct_gap_slope_with_log_volume_eV": 1.01, "hydrostatic_bulk_modulus_GPa": 50.2}, "structure": {"cell": {"a": 4.257, "b": 14.279, "c": 10.74}, "sites": [["Sr", "4c", 0, 0.2684, 0.25], ["Y", "4a", 0, 0, 0], ["Cu", "4c", 0, 0.5256, 0.25], ["Te", "8f", 0, 0.3551, 0.5647], ["Se", "4c", 0, 0.9302, 0.25]], "relaxed_in": "r²SCAN+rVV10", "starting_structure": "a calculated one from the Open Quantum Materials Database"}, "ground_state": {"method": "r²SCAN+rVV10", "program": "dft", "energy_above_hull_meV_per_atom": 8, "band_gap_eV": 0.88, "band_gap_with_spin_orbit_eV": 0.73, "magnetic_order": "none"}, "notes_on_the_results": {"notes": ["With 2% less and more volume (steps of 0.02 in ln V), and the shape and atoms relaxed, the pressure changes by +1.05 and −0.96 GPa, which is a bulk modulus of 50.2 GPa. Each 1% of volume changes a by 0.32%, b by 0.37% and c by 0.31%.", "The r²SCAN+rVV10 gap changes by −51 meV when squeezed and by +49 meV when stretched, so dE/d ln V is 2.51 eV and dE/dP is −49.9 meV per GPa.", "The least direct gap changes by −21 meV when squeezed and by +20 meV when stretched, so its dE/d ln V is 1.01 eV and its dE/dP is −20.2 meV per GPa."]}, "run_times": {"this_property": ["r²SCAN+rVV10 relaxation in a fixed cell, 6 runs (12 atoms, 144 k-points): from 12 s (1 step) to 25 s (4 steps) on 16 vCPUs (AMD EPYC), summing to 1.8 min.", "r²SCAN+rVV10 single point with band energies, 3 runs (12 atoms, 80 k-points, bands at 54 k-points): 11 to 16 s each on 16 vCPUs (AMD EPYC), summing to 40 s.", "Together these used 39 vCPU-minutes."]}}